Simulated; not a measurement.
{"formula": "K3Yb(PO4)2", "space_group": "C2/m", "property": "magnetic ordering temperature, exchange couplings and magnons", "method": {"name": "r²SCAN fit to collinear orders' energies, with a classical Monte Carlo", "program": "The DFT code and UppASD 6.0.2", "known_error": "Our tests had too few crystals with such spins to give its error."}, "notes": ["These values belong to the calculated collinear order, which may well not be the real one, and another order would have others.", "The couplings are from the energies of collinear orders, with the relaxed crystal held. 10 runs were made, in cells of up to 28 atoms. The k-meshes have 42 to 54 points.", "The Curie–Weiss temperature is much rougher than an ordering temperature, and can have the wrong sign where couplings compete.", "With the same couplings, quantum spins S would have mean-field and Curie–Weiss temperatures (S + 1)/S times as large as these classical ones.", "The remaining notes are on the crystal's structure and ground state.", "r²SCAN binds trivalent Yb too weakly, by about 0.6 eV for each Yb atom beyond its usual error, and divalent YbCl₂ by 0.4, in our tests against measurement. It also puts Yb's filled 4f levels too high, which narrows the gap of a compound of divalent Yb or closes it.", "Beside the open 4f shell of trivalent Ce, Eu or Yb, the gap in r²SCAN usually opens at the 4f levels, and was 4 to 8 times too narrow in our tests on five oxides.", "With spin–orbit coupling a gap in r²SCAN is usually too narrow, so it needn't be nearer the real one than the gap without.", "r²SCAN can choose the wrong magnetic order, or give one to a crystal that really has none."], "caution": "Some of these results are doubtful; see the notes after them.", "values": {"curie_temperature_K": null}, "structure": {"cell": {"a": 9.506, "b": 5.577, "c": 7.804, "beta": 91.08}, "sites": [["K", "2a", 0, 0, 0], ["K", "4i", 0.3114, 0, 0.2433], ["Yb", "2c", 0, 0, 0.5], ["P", "4i", 0.3461, 0, 0.7253], ["O", "4i", 0.2178, 0, 0.6009], ["O", "4i", 0.2977, 0, 0.9089], ["O", "8j", 0.0623, 0.2742, 0.3096]], "relaxed_in": "r²SCAN", "starting_structure": "a guess, made by putting other elements into another crystal's structure, and relaxing or resizing it with learned potentials"}, "ground_state": {"method": "r²SCAN", "program": "dft", "energy_above_hull_meV_per_atom": 6, "magnetic_order": "ferromagnetic", "kind_of_order_is_decided_in_this_method": false}, "notes_on_the_results": {"notes": ["Because of the f moments of Yb, none of the figures below is given as a value.", "They are fitted to E = −Σ J e·e over pairs of unit vectors, so a positive J favours parallel spins. There are 3 couplings, out to 7.8 Å, which take in those of longer bonds. Of the couplings, 1 is too small to tell from none, and taken as none. The fit misses the energies by 0.00 meV per spin, where those energies span 0.09 meV per spin. The spins are Yb 1.0 μB, by the orders' net moments. Spin–orbit coupling is left out, and the functional describes the f moments of Yb badly, so what follows may be far from the truth. One of the orders lies 0.08 meV per spin below the calculated order.", "The chief couplings in meV, each with the first atom's number of such neighbours: Yb–Yb 0.00 (4 at 5.51 Å), −0.04 (2 at 5.58 Å).", "All of one atom's couplings add up to: Yb −0.07 meV.", "Cooled in UppASD, the model ends in a spiral or canted state, 0.07 meV per spin below this order. In that state the Yb–Yb pairs at 5.51 Å that are parallel in this order have a mean cosine of +0.07, and the Yb–Yb pairs at 5.58 Å that are parallel in this order have a mean cosine of −0.99.", "In a classical Monte Carlo (UppASD) the cooled state orders at 0.01 K, against 0.32 K in mean field. That state isn't the collinear order that was calculated. In two directions or three the order has next to no stiffness against a slow twist, since its couplings are weak there, or cancel. The Monte Carlo's figure then rests on what little holds the order together, and on the shape of the sample that was simulated, so it isn't given as a value. Whether and where the real crystal orders would also depend on quantum fluctuations and on the anisotropy, which is left out. The Curie–Weiss temperature is −0.26 K for these classical spins.", "The remaining notes are on the crystal's structure and ground state.", "The crystal lies 6 meV per atom above another structure of this formula, one built by analogy with a form of K₃TmP₂O₈, in space group P2_1/m.", "The magnetic order is undecided, since the lowest states are too close to rank with confidence.", "The gap depends on the order: in r²SCAN and on the same k-points, another state, with opposed spins and no net moment, has a gap that is 0.09 eV wider."]}, "run_times": {"this_property": ["r²SCAN single point, 10 runs (28 atoms, spin-polarised): from 9 s (42 k-points) to 29 s (54 k-points) on 16 vCPUs, summing to 3.7 min.", "UppASD, classical Heisenberg Monte Carlo temperature scan with the model's ground state (1 spin and 3 couplings per cell, supercells of some thousands of spins): 30 s on 16 vCPUs (AMD EPYC).", "Together these used 67 vCPU-minutes."]}}